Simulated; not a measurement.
{"material": "A free film of polar orthorhombic (Pca2₁) HfO2 with (010) faces, 6 layers of cations thick, in a 2×1 cell, at its crystal's own lattice, bare, doped with 1 × (1 La for Hf and 1 interstitial H) in the cell", "series": ["A free film of HfO2, 6 layers of cations thick, with 4 in each, at its crystal's own lattice, doped with 1 × (1 La for Hf and 1 interstitial H) in the cell. What changes is the phase and its face.", "A free film of polar orthorhombic (Pca2₁) HfO2 with (010) faces, 6 layers of cations thick, in a 2×1 cell, at its crystal's own lattice, bare, doped with 1 × (a dopant's neutral group) in the cell. What changes is the dopant.", "A free film of a compound in the phase polar orthorhombic (Pca2₁) with (010) faces, 6 layers of cations thick, in a 2×1 cell, at its crystal's own lattice, bare, doped with 1 × (1 La for the host's cation and 1 interstitial H) in the cell. What changes is the compound."], "method": "Plane-wave PAW DFT in VASP 6.6.1, with static nuclei and a 600 eV cutoff, on a neutral periodic film of Hf23LaO48H with 14 Å of vacuum and a dipole correction. It was cut from the crystal's r²SCAN+rVV10 structure (indexed on a cell of 5.225, 5.015 and 5.038 Å at 90.0°, 90.0° and 90.0°), with a face of 10.076 × 5.225 Å at 90.0°. Energies are on a 1×2 k-mesh that is shifted off Γ. Levels are on a 1×2 one with Γ, which can miss a band's edge, and so are HSE06's energies, as differences from r²SCAN+rVV10's. One-shot HSE06 is HSE06's energy and levels on r²SCAN+rVV10's orbitals, without self-consistency. There is no vibrational energy, substrate or electrode. The cell has 24 cation sites, 4 in each layer, so the dopants aren't dilute. At each depth the learned potential PET-MAD, with an electrostatic term of ours, searched their sites and surroundings, from the undoped film's r²SCAN+rVV10 structure. The dopants stay in the named layers of cations, or for an anion beside them, and anything that only balances their charge may lie about a layer further. The middle is only 2 layers under a face's, so it isn't the bulk. It is both central layers, which dopants may share, so the sign of the vacuum's step there can depend on which the search took. r²SCAN+rVV10 relaxed the lowest few, with every atom free and steps from PET-MAD, and the other functionals' values are single points on the lowest that keeps the phase, or failing that the lowest. For the solution energy the undoped film takes up 1 cation of hexagonal La2O3 and 0.5 H2O and gives off 1 cation of monoclinic HfO2, with molecules as free ones at 0 K. By our own mark, a doped film keeps its phase if the bonds of the half of its cations that lie furthest from the dopants are, as vectors, within 0.16 Å of the undoped film's on average.", "known_errors": ["r²SCAN+rVV10's segregation energies, against 4 estimated from annealed surfaces (Y in ZrO2 and Al2O3, Ca in MgO and Mg in Al2O3): 143% off on average (our mark is 50%), and 3 are too large in size; 4 of 4 have the right sign. This missed our marks. Their trends across dopants, and the solution energies, are unchecked.", "The crystals' ionisation energies in HSE06, one-shot or self-consistent, against 9 from photoemission on oxides and GaN: 7% off on average (our mark is 10%), and 3 are too large in size; the changes between them are 71% off (mark 50%), and 24 of 27 go the right way. This missed our marks.", "A search with twice the effort, from another seed, found a lower form, by over 0.05 eV a cell, in 3 of 35 of the dopants' depths that keep their phase. The largest gain was 1.05 eV a cell, or 70% of their mean solution energy.", "In PBEsol, Quantum ESPRESSO's energies for each area differ from VASP's by 1.1% on average, in 82 of our bare films.", "On average over the 348 of our bare HfO2 films that had both, one-shot HSE06 differs from self-consistent HSE06 by 0.3% in the energy for each area, +0.05 eV (+0.6%) in the ionisation energy and +0.13 eV (+2.5%) in the gap.", "Another code, our DFT code, with its own PAW files, puts the polar, antipolar and tetragonal crystals' r²SCAN+rVV10 energies over the monoclinic's within 2.1 meV per cation of VASP's, and within 3.5%.", "A dopant's own empty level may be further off. One-shot gaps are wider than self-consistent ones by 10% in TiO2, 32% in CeO2, and within 5% of them in our other compounds that had both.", "A doped film often has several nearly tied forms, and which is lowest can change the vacuum's step by 1 eV, or as much as its whole size."], "doubts": ["Some of these results are doubtful; see the notes after them."], "thickness_at_the_crystal's_density_nm": 1.5, "segregation_energy_eV_per_La": {"about": "The film's energy with the dopants there, over that with them in its middle.", "in the top layer": {"r²SCAN+rVV10": -2.139, "r²SCAN": -2.087, "PBEsol": -1.754, "LDA": -1.804, "one-shot HSE06": -2.052, "methods_agree_on_the_sign": "yes"}, "in the second layer": {"r²SCAN+rVV10": -0.6, "r²SCAN": -0.62, "PBEsol": -0.553, "LDA": -0.585, "one-shot HSE06": -0.728, "methods_agree_on_the_sign": "yes"}}, "about_the_edges": "Against the vacuum beside each face. The film's own edges are its last filled and first empty levels, wherever in the film they lie.", "the_undoped_film's_own_edges_eV": {"r²SCAN+rVV10": {"top": {"ionisation_energy": 8.13, "electron_affinity": 3.77}, "bottom": {"ionisation_energy": 8.1, "electron_affinity": 3.74}, "gap": 4.36}, "one-shot HSE06": {"top": {"ionisation_energy": 8.9, "electron_affinity": 3.35}, "bottom": {"ionisation_energy": 8.87, "electron_affinity": 3.31}, "gap": 5.56}}, "about_the_sites": "Coordinations are Hoppe's effective ones, with their weighted bond lengths, and charges are Bader's.", "with_the_dopants": {"in the top layer": {"search": "PET-MAD relaxed 576 starts, of which 0 left the phase, and r²SCAN+rVV10 relaxed 3. Of PET-MAD's starts, 4 came from the forms that like dopants or hosts take. The others ended +0.00 and +0.01 eV from this one.", "r²SCAN+rVV10_change_in_the_bonds_far_from_them_A": 0.01, "that_change_in_each_layer_from_the_top_A": [0.32, 0.21, 0.08, 0.02, 0.01, 0.0], "solution_energy_eV_per_La": {"r²SCAN+rVV10": -2.517, "r²SCAN": -2.354, "PBEsol": -2.136, "LDA": -2.475, "one-shot HSE06": -2.161, "methods_agree_on_the_sign": "yes"}, "change_from_the_undoped_film_in_the_top's_vacuum_over_the_bottom's_eV": {"r²SCAN+rVV10": -1.95, "r²SCAN": -1.95, "PBEsol": -1.85, "LDA": -1.88}, "the_film's_own_edges_eV": {"r²SCAN+rVV10": {"top": {"ionisation_energy": 6.19, "electron_affinity": 1.92}, "bottom": {"ionisation_energy": 8.11, "electron_affinity": 3.84}, "gap": 4.28}, "one-shot HSE06": {"top": {"ionisation_energy": 6.97, "electron_affinity": 1.48}, "bottom": {"ionisation_energy": 8.89, "electron_affinity": 3.4}, "gap": 5.49}}, "r²SCAN+rVV10_sites": [{"what": "La", "depth_under_the_top_layer_A": -0.55, "coordination": 4.7, "bond_A": 2.371, "bader_charge_e": 2.18}, {"what": "H", "depth_under_the_top_layer_A": -2.3, "distances_to_those_before_A": [3.25]}]}, "in the second layer": {"search": "PET-MAD relaxed 614 starts, of which 0 left the phase, and r²SCAN+rVV10 relaxed 2. Of PET-MAD's starts, 3 came from the forms that like dopants or hosts take. The others ended +0.24 eV from this one.", "r²SCAN+rVV10_change_in_the_bonds_far_from_them_A": 0.02, "that_change_in_each_layer_from_the_top_A": [0.18, 0.19, 0.09, 0.03, 0.02, 0.01], "solution_energy_eV_per_La": {"r²SCAN+rVV10": -0.978, "r²SCAN": -0.887, "PBEsol": -0.935, "LDA": -1.257, "one-shot HSE06": -0.837, "methods_agree_on_the_sign": "yes"}, "change_from_the_undoped_film_in_the_top's_vacuum_over_the_bottom's_eV": {"r²SCAN+rVV10": -0.02, "r²SCAN": -0.02, "PBEsol": -0.02, "LDA": -0.02}, "the_film's_own_edges_eV": {"r²SCAN+rVV10": {"top": {"ionisation_energy": 8.11, "electron_affinity": 3.77}, "bottom": {"ionisation_energy": 8.11, "electron_affinity": 3.77}, "gap": 4.34}, "one-shot HSE06": {"top": {"ionisation_energy": 8.89, "electron_affinity": 3.31}, "bottom": {"ionisation_energy": 8.88, "electron_affinity": 3.3}, "gap": 5.58}}, "r²SCAN+rVV10_sites": [{"what": "La", "depth_under_the_top_layer_A": 2.48, "coordination": 6.5, "bond_A": 2.419, "bader_charge_e": 2.17}, {"what": "H", "depth_under_the_top_layer_A": 0.54, "distances_to_those_before_A": [3.06]}]}, "in the middle": {"search": "PET-MAD relaxed 784 starts, of which 25 left the phase, and r²SCAN+rVV10 relaxed 5. Of PET-MAD's starts, 6 came from the forms that like dopants or hosts take. The others ended +0.08, +0.23, +0.25 and +0.28 eV from this one.", "r²SCAN+rVV10_change_in_the_bonds_far_from_them_A": 0.1, "that_change_in_each_layer_from_the_top_A": [0.04, 0.1, 0.18, 0.29, 0.34, 0.21], "solution_energy_eV_per_La": {"r²SCAN+rVV10": -0.378, "r²SCAN": -0.267, "PBEsol": -0.382, "LDA": -0.672, "one-shot HSE06": -0.109, "methods_agree_on_the_sign": "yes"}, "change_from_the_undoped_film_in_the_top's_vacuum_over_the_bottom's_eV": {"r²SCAN+rVV10": -0.71, "r²SCAN": -0.71, "PBEsol": -0.66, "LDA": -0.66}, "the_film's_own_edges_eV": {"r²SCAN+rVV10": {"top": {"ionisation_energy": 7.47, "electron_affinity": 3.76}, "bottom": {"ionisation_energy": 8.16, "electron_affinity": 4.44}, "gap": 3.71}, "one-shot HSE06": {"top": {"ionisation_energy": 8.25, "electron_affinity": 3.33}, "bottom": {"ionisation_energy": 8.93, "electron_affinity": 4.02}, "gap": 4.91}}, "r²SCAN+rVV10_sites": [{"what": "La", "depth_under_the_top_layer_A": 7.73, "coordination": 7.9, "bond_A": 2.46, "bader_charge_e": 2.15}, {"what": "H", "depth_under_the_top_layer_A": 3.38, "distances_to_those_before_A": [4.58]}]}}, "r²SCAN+rVV10_structure_with_the_dopants_in_the_top_layer": {"cell_A": [[10.076, 0.0, 0.0], [0.0, 5.225, 0.0], [0.0, 0.0, 30.1]], "fractional_positions": {"H": "0.1662 0.3965 0.7671", "O": "0.1964 0.3583 0.7376; 0.4973 0.4059 0.7329; 0.0093 0.7779 0.7214; 0.7161 0.8085 0.7200; 0.7521 0.2577 0.6608; 0.9997 0.2331 0.6584; 0.2505 0.2911 0.6534; 0.5010 0.2379 0.6520; 0.2434 0.7753 0.6509; 0.5000 0.7463 0.6485; 0.7495 0.7379 0.6368; 0.9927 0.7439 0.6364; 0.0554 0.3649 0.5785; 0.8032 0.1212 0.5784; 0.3098 0.1372 0.5783; 0.5603 0.3690 0.5774; 0.3017 0.6379 0.5559; 0.5513 0.8587 0.5557; 0.0607 0.8748 0.5529; 0.8119 0.6217 0.5513; 0.5005 0.2322 0.4896; 0.9990 0.2374 0.4895; 0.2499 0.2675 0.4893; 0.7496 0.2592 0.4891; 0.5010 0.7395 0.4767; 0.2501 0.7699 0.4762; 0.7494 0.7635 0.4757; 0.9992 0.7340 0.4751; 0.5611 0.3766 0.4134; 0.0456 0.3647 0.4108; 0.8114 0.1221 0.4107; 0.2907 0.1723 0.4070; 0.3180 0.6631 0.3915; 0.8000 0.6352 0.3869; 0.0582 0.8746 0.3867; 0.5541 0.8788 0.3851; 0.7456 0.2386 0.3279; 0.4984 0.2638 0.3279; 0.2454 0.2723 0.3189; 0.0000 0.6195 0.3181; 0.2375 0.7793 0.3159; 0.4922 0.7412 0.3047; 0.7472 0.7437 0.3045; 0.9789 0.1140 0.2943; 0.4569 0.1951 0.2463; 0.7356 0.2187 0.2400; 0.2398 0.6397 0.2350; 0.9567 0.6401 0.2329", "La": "0.3797 0.0721 0.7088", "Hf": "0.6210 0.5287 0.6878; 0.8685 0.9343 0.6833; 0.1123 0.5395 0.6828; 0.3806 0.4841 0.6122; 0.6196 0.0251 0.6109; 0.1339 0.0345 0.6108; 0.8709 0.4528 0.6084; 0.1232 0.5358 0.5219; 0.3738 0.9699 0.5219; 0.8761 0.9644 0.5209; 0.6266 0.5298 0.5207; 0.3798 0.4703 0.4464; 0.1207 0.0345 0.4443; 0.8703 0.4626 0.4429; 0.6291 0.0314 0.4418; 0.1520 0.5196 0.3616; 0.6215 0.5428 0.3546; 0.3673 0.9877 0.3529; 0.8802 0.9406 0.3517; 0.6115 0.0565 0.2810; 0.3627 0.4747 0.2759; 0.8604 0.4217 0.2749; 0.0915 0.8207 0.2661"}}, "notes_on_the_results": {"doubts": ["PET-MAD hasn't shown that the film with the dopants in the middle returns to its phase with the host's own atoms put back, so its values may include a lasting rearrangement of the host."]}, "run_times": ["a crystal's r²SCAN+rVV10 relaxation in VASP, with steps from PET-MAD, 7 runs (5 to 12 atoms): 264 to 519 s each on 8 vCPUs (AMD EPYC).", "a search of the faces with the learned potential PET-MAD, 4 runs (36 to 72 atoms): 121 to 389 s each on 16 vCPUs (AMD EPYC, Intel Xeon).", "a film's r²SCAN+rVV10 relaxation in VASP, with steps from PET-MAD, 21 runs (36 to 73 atoms): 500 to 2,377 s each on 16 vCPUs (AMD EPYC, Intel Xeon).", "a crystal's r²SCAN+rVV10 relaxation in VASP, with steps from PET-MAD, 3 runs (12 to 24 atoms): 415 to 482 s each on 16 vCPUs (AMD EPYC).", "a search of the dopants' sites with the learned potential PET-MAD, 12 runs (73 atoms): 211 to 656 s each on 32 vCPUs (AMD EPYC, Intel Xeon).", "a search of the dopants' sites with the learned potential PET-MAD, 7 runs (73 atoms): 27 to 136 s each on 8 vCPUs (AMD EPYC, Intel Xeon).", "a film's single points in VASP, in r²SCAN+rVV10, r²SCAN, PBEsol and the LDA, with Bader's charges by critic2, 4 runs (72 to 73 atoms): 1,568 to 3,391 s each on 16 vCPUs (AMD EPYC, Intel Xeon).", "a film's one-shot HSE06 single point in VASP, after one in r²SCAN+rVV10, 4 runs (72 to 73 atoms): 809 to 1,306 s each on 16 vCPUs (AMD EPYC, Intel Xeon).", "a crystal's single points in VASP, in r²SCAN+rVV10, r²SCAN, PBEsol and the LDA, with Bader's charges by critic2, 2 runs (5 to 24 atoms): 186 to 393 s each on 8 vCPUs (AMD EPYC).", "a crystal's one-shot HSE06 single point in VASP, after one in r²SCAN+rVV10, 3 runs (5 to 24 atoms): 135 to 187 s each on 8 vCPUs (AMD EPYC).", "a crystal's single points in VASP, in r²SCAN+rVV10, r²SCAN, PBEsol and the LDA, with Bader's charges by critic2 (12 atoms): 176 s on 16 vCPUs (AMD EPYC).", "a molecule's r²SCAN+rVV10 relaxation in VASP, and its single points in the other functionals (3 atoms): 457 s on 16 vCPUs (AMD EPYC)."]}